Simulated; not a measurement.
{"formula": "ScPd2Ga2", "space_group": "Pmmn", "property": "relaxed structure and formation energy", "method": {"name": "r²SCAN", "program": "dft", "known_error": "On alloys and other crystals with few anions or none in our tests, it missed measured formation enthalpies by 0.05 eV per atom and volumes by 1.5% on average. Its competing phases and elements may have used any of our builds. Put on one zero, their energies agreed within 0.13 meV per atom in nine of ten, but about one magnetic run in fifty ended in another state."}, "notes": ["A learned potential took the relaxation's first steps, and DFT finished it. No distortion of lower symmetry was looked for, except any that an order of spins or orbitals brings, so the crystal may be unstable against one.", "The hull is built from a list of measured and predicted phases of these elements, in the same method. Most of those were relaxed by a learned potential and then loosely by DFT, which in a few left the potential's cell as it was.", "In our tests the cohesive energies of 22 transition metals missed by 0.4 eV per atom on average, and a compound carries its elements' errors in proportion.", "The states at the Fermi level are averaged over about 0.1 eV.", "A label such as Pd1 counts that element's sites, in the structure's order.", "The formation energy is relative to hcp Sc (ferromagnetic in r²SCAN, unlike the real metal; the moments lower that metal by about 40 meV per Sc atom), fcc Pd (ferromagnetic in r²SCAN, unlike the real metal; the moments lower that metal by about 10 meV per Pd atom) and α-Ga.", "Our list of phases has no other structure of this formula, so none was compared."], "values": {"formation_energy_eV_per_atom": -0.724, "energy_above_hull_meV_per_atom": 87, "cohesive_energy_eV_per_atom": 4.31, "band_gap_eV": 0.0, "states_at_fermi_level_per_eV_per_atom": 0.51, "unenhanced_sommerfeld_coefficient_mJ_per_K2_per_mol_of_atoms": 1.21, "density_g_per_cm3": 7.91, "volume_Å3_per_atom": 16.67, "magnetic_order": "none", "dimensions_of_bonding": 3, "is_polar": false, "nearest_neighbours_Å": {"Pd–Ga": 2.48, "Sc–Pd": 2.99}, "neighbours": {"Sc": "6 Pd (4 at 2.99 and 2 at 3.02 Å), 6 Ga (4 at 3.01 and 2 at 3.10 Å) and 2 Sc at 3.33 Å", "Pd1": "5 Ga (1 at 2.48, 2 at 2.58 and 2 at 2.59 Å) and 4 Sc at 2.99 Å", "Pd2": "4 Ga (2 at 2.50 and 2 at 2.57 Å), 4 Pd at 2.82 Å and 2 Sc at 3.02 Å", "Ga1": "5 Pd (1 at 2.48, 2 at 2.50 and 2 at 2.57 Å) and 4 Sc at 3.01 Å", "Ga2": "4 Pd (2 at 2.58 and 2 at 2.59 Å), 4 Ga at 2.79 Å and 2 Sc at 3.10 Å"}, "lowest_mixture_of_other_formulas": [{"formula": "ScPd3Ga2", "space_group": "P6_3/mmc", "share_of_atoms": 0.6, "formation_energy_eV_per_atom": -0.824, "structure_is_by_analogy": true}, {"formula": "ScPdGa2", "space_group": "Cmcm", "share_of_atoms": 0.4, "formation_energy_eV_per_atom": -0.793, "structure_is_by_analogy": true}], "energy_above_that_mixture_meV_per_atom": 87}, "structure": {"origin_choice": 2, "cell": {"a": 3.335, "b": 4.33, "c": 11.546}, "sites": [["Sc", "2a", 0.25, 0.25, 0.2488], ["Pd", "2a", 0.25, 0.25, 0.6468], ["Pd", "2b", 0.25, 0.75, 0.9697], ["Ga", "2a", 0.25, 0.25, 0.8614], ["Ga", "2b", 0.25, 0.75, 0.5249]], "relaxed_in": "r²SCAN", "before_relaxation": {"source": "a calculated one from the Alexandria database", "space_group": "Pmmn", "origin_choice": 2, "cell": {"a": 3.338, "b": 4.374, "c": 11.685}, "sites": [["Sc", "2a", 0.25, 0.25, 0.249], ["Pd", "2a", 0.25, 0.25, 0.6476], ["Pd", "2b", 0.25, 0.75, 0.9682], ["Ga", "2a", 0.25, 0.25, 0.8614], ["Ga", "2b", 0.25, 0.75, 0.5254]]}}, "notes_on_the_results": {"notes": ["No lower state came from starting with parallel or opposed spins."]}, "run_times": {"relaxation_and_ground_state": ["The learned potential PET-MAD, first guess at the structure, which DFT may not use (10 atoms): 9 s on 4 vCPUs (Intel Xeon).", "r²SCAN single point, 8 runs (10 atoms): from 13 s (192 k-points, light settings) to 57 s (216 k-points, spin-polarised, light settings) on 4 vCPUs (Intel Xeon), summing to 4.0 min.", "r²SCAN single point, 4 runs (20 atoms, 96 k-points, spin-polarised, light settings): 8 to 22 s each on 16 vCPUs, summing to 74 s.", "r²SCAN relaxation, 2 runs (10 atoms): 9 s (480 k-points, 5 steps) and 22 s (252 k-points, 6 steps) on 16 vCPUs.", "r²SCAN single point with band energies (10 atoms, 288 k-points, bands at 246 k-points): 16 s on 16 vCPUs (Intel Xeon).", "Together these used 49 vCPU-minutes."]}}